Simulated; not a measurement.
{"formula": "C2O3F6", "space_group": "P-1", "property": "orbital make-up of the electronic states", "method": {"name": "r²SCAN+rVV10, with Löwdin's projections of the states", "program": "our DFT code", "known_error": "In our tests on 61 crystals, our DFT code and VASP agreed within 0.05 eV on a centre and 1 point on a share nine times in ten, but another choice of orbitals often changes a share by 10 to 60% of itself, and typically moves a centre by 0.1 eV, or by 0.3 for an early metal's d and 0.7 for a metal's p."}, "notes": ["Our DFT code projects the states on free atoms' orbitals, made orthogonal by Löwdin's method, and our own script averages over energy, so counts and shares are approximate.", "A shell's centre is the mean energy of the middle 80% of its filled states, over all its element's atoms, and its marks are the means around their 10% and 90% points. Its count includes its share of the bonds, so a formally empty shell has one too.", "What a shell has below the lowest energy that is counted, as in the 2s bands of N, O and F, is left out, so its count can be short.", "Energies are from the valence-band top, and states are counted down to −12 eV. A shell may have gaps between its marks, so its centre is a mean and needn't be a level. Weight in a distant band can pull a mark far out, and the centre too.", "The shares of the highest filled and the lowest empty state are means over any states that are degenerate with them. Those within 0.3 eV can differ, since a flatter band nearby can outweigh that state.", "The rest of the states lies in shells that aren't named, such as most elements' outer s, or in no orbital, as between the atoms.", "The remaining notes are on the crystal's structure and ground state.", "In a crystal of molecules, the gap in r²SCAN+rVV10 was typically 35 to 45% narrower than by G₀W₀ in our tests."], "values": {"filled_shells": {"C 2p": {"electrons_per_atom": 1.1, "centre_eV": -7.81, "lower_mark_eV": -8.7, "upper_mark_eV": -5.9}, "O 2p": {"electrons_per_atom": 4.0, "centre_eV": -3.43, "lower_mark_eV": -8.6, "upper_mark_eV": -0.3}, "F 2p": {"electrons_per_atom": 5.3, "centre_eV": -4.38, "lower_mark_eV": -8.5, "upper_mark_eV": -2.5}}, "shares_within_0.3_eV_of_the_valence_band_top_percent": {"O 2p": 88, "F 2p": 6, "C 2p": 2, "the rest": 4}, "shares_within_0.3_eV_of_the_conduction_band_bottom_percent": {"O 2p": 77, "F 2p": 4, "C 2p": 3, "the rest": 16}, "shares_of_the_highest_filled_state_percent": {"O 2p": 88, "F 2p": 6, "C 2p": 2, "the rest": 4}, "shares_of_the_lowest_empty_state_percent": {"O 2p": 76, "F 2p": 4, "C 2p": 4, "the rest": 16}}, "structure": {"cell": {"a": 4.661, "b": 7.259, "c": 7.699, "alpha": 79.25, "beta": 85.58, "gamma": 83.98}, "sites": [["C", "2i", 0.0584, 0.2631, 0.3589], ["C", "2i", 0.3585, 0.2305, 0.8415], ["O", "2i", 0.0517, 0.4172, 0.2211], ["O", "2i", 0.2413, 0.5434, 0.8273], ["O", "2i", 0.375, 0.4041, 0.7306], ["F", "2i", 0.0405, 0.885, 0.6871], ["F", "2i", 0.0872, 0.1928, 0.8867], ["F", "2i", 0.095, 0.6986, 0.4973], ["F", "2i", 0.3343, 0.2251, 0.3927], ["F", "2i", 0.4887, 0.1072, 0.7482], ["F", "2i", 0.494, 0.2205, 0.9892]], "relaxed_in": "r²SCAN+rVV10", "starting_structure": "a measured one from the Crystallography Open Database"}, "ground_state": {"method": "r²SCAN+rVV10", "program": "our DFT code", "energy_above_hull_meV_per_atom": 185, "magnetic_order": "none"}, "notes_on_the_results": {"notes": ["The remaining notes are on the crystal's structure and ground state.", "Its volume ends 9% smaller than in the measured structure from which it began. The calculation leaves out thermal and zero-point expansion."]}, "run_times": {"this_property": ["Our DFT code, r²SCAN+rVV10 single point with density of states (22 atoms, 96 k-points, 768-point k-mesh for the density of states): 77 s on 16 vCPUs (Intel Xeon)."]}}